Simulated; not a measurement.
{"formula": "Cu5GaSi", "space_group": "Cmcm", "property": "relaxed structure and formation energy", "method": {"name": "r²SCAN", "program": "dft", "known_error": "On alloys and other crystals with few anions or none in our tests, it missed measured formation enthalpies by 0.05 eV per atom and volumes by 1.5% on average. Its competing phases and elements may have used any of our builds. Put on one zero, their energies agreed within 0.13 meV per atom in nine of ten, but about one magnetic run in fifty ended in another state."}, "notes": ["A learned potential took the relaxation's first steps, and DFT finished it. No distortion of lower symmetry was looked for, except any that an order of spins or orbitals brings, so the crystal may be unstable against one.", "The hull is built from a list of measured and predicted phases of these elements, in the same method. Most of those were relaxed by a learned potential and then loosely by DFT, which in a few left the potential's cell as it was.", "In our tests the cohesive energies of 22 transition metals missed by 0.4 eV per atom on average, and a compound carries its elements' errors in proportion.", "The states at the Fermi level are averaged over about 0.1 eV.", "A label such as Cu1 counts that element's sites, in the structure's order.", "The formation energy is relative to fcc Cu, α-Ga and diamond Si.", "Our list of phases has no other structure of this formula, so none was compared."], "values": {"formation_energy_eV_per_atom": -0.021, "energy_above_hull_meV_per_atom": 74, "cohesive_energy_eV_per_atom": 3.87, "band_gap_eV": 0.0, "states_at_fermi_level_per_eV_per_atom": 0.24, "unenhanced_sommerfeld_coefficient_mJ_per_K2_per_mol_of_atoms": 0.58, "density_g_per_cm3": 7.88, "volume_Å3_per_atom": 12.51, "magnetic_order": "none", "dimensions_of_bonding": 3, "is_polar": false, "nearest_neighbours_Å": {"Cu–Ga": 2.34, "Cu–Si": 2.37}, "neighbours": {"Cu1": "1 Ga at 2.34 Å, 8 Cu (4 at 2.46 and 4 at 2.66 Å) and 2 Si at 2.49 Å", "Cu2": "2 Si at 2.37 and 2.56 Å, 2 Ga at 2.46 and 2.66 Å and 8 Cu at 2.46 to 2.77 Å", "Ga": "9 Cu (1 at 2.34, 4 at 2.46 and 4 at 2.66 Å)", "Si": "10 Cu (4 at 2.37, 2 at 2.49 and 4 at 2.56 Å)"}, "shortest_distances_of_other_pairs_Å": {"Ga–Si": 3.15}, "lowest_mixture_of_other_formulas": [{"formula": "Cu4Si", "space_group": "P2_13", "share_of_atoms": 0.491, "formation_energy_eV_per_atom": -0.081, "structure_is_from": "our own calculations"}, {"formula": "Cu9Ga4", "space_group": "P-43m", "share_of_atoms": 0.464, "formation_energy_eV_per_atom": -0.118, "structure_is_from": "the Materials Project"}, {"formula": "Si", "share_of_atoms": 0.045}], "energy_above_that_mixture_meV_per_atom": 74}, "structure": {"cell": {"a": 6.681, "b": 5.331, "c": 9.832}, "sites": [["Cu", "4c", 0, 0.0691, 0.25], ["Cu", "16h", 0.2072, 0.3493, 0.1098], ["Ga", "4c", 0, 0.6293, 0.25], ["Si", "4a", 0, 0, 0]], "relaxed_in": "r²SCAN", "before_relaxation": {"source": "a calculated one from the Alexandria database", "space_group": "Cmcm", "cell": {"a": 6.796, "b": 5.465, "c": 9.765}, "sites": [["Cu", "4c", 0, 0.0712, 0.25], ["Cu", "16h", 0.2048, 0.355, 0.1092], ["Ga", "4c", 0, 0.6368, 0.25], ["Si", "4a", 0, 0, 0]]}}, "notes_on_the_results": {"notes": ["No lower state came from starting with parallel spins."]}, "run_times": {"relaxation_and_ground_state": ["The learned potential PET-MAD, first guess at the structure, which DFT may not use (14 atoms): 9 s on 4 vCPUs (Intel Xeon).", "r²SCAN single point, 4 runs (14 atoms): from 23 s (192 k-points, light settings) to 36 s (192 k-points, spin-polarised, light settings) on 4 vCPUs (Intel Xeon), summing to 2.1 min.", "r²SCAN single point (14 atoms, 576 k-points): 14 s on 16 vCPUs (Intel Xeon).", "r²SCAN relaxation, 2 runs (14 atoms): 17 s (576 k-points, 4 steps) and 26 s (288 k-points, 9 steps) on 16 vCPUs (Intel Xeon).", "r²SCAN single point with band energies (14 atoms, 256 k-points, bands at 235 k-points): 31 s on 16 vCPUs (Intel Xeon).", "Together these used 32 vCPU-minutes."]}}